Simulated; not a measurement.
{"formula": "CaMgZnF6", "space_group": "P-31c", "property": "vacancy", "of": {"defect": "Zn vacancy", "ends_as": "Mg on Zn's site, 4.9 Å from a vacancy of Mg", "charge": 0}, "method": {"name": "r²SCAN supercell, relaxed in a fixed cell", "program": "dft", "known_error": "In 25 pure metals the vacancy's energy was 0.3 eV from the measured one on average and up to 1.1 eV off, and five vacancies other than O's in compounds with a gap were 0.2 to 1.1 eV too low; no alloy or metallic compound was checked, and of magnetic compounds only two oxides, whose O vacancies were 0.3 and 0.9 eV too high."}, "notes": ["Those differ slightly, which adds to the error of any difference between the runs, and can by itself fail a check.", "It is in a supercell of 72 atoms that repeats every 10.4 Å.", "In the compound the chemical potential of Zn is at most its element's, and wherever it is lower, the vacancy costs less by as much.", "Only the neutral defect was calculated, though in a crystal with a gap a charged one may cost less.", "The remaining notes are on the crystal's structure and ground state.", "The gap of a halide in r²SCAN is typically 25 to 35% too narrow, by our tests."], "caution": "Some of these results are doubtful; see the notes after them.", "values": {"formation_energy_with_its_atom_put_in_its_element_eV": 8.97, "the_same_with_no_atom_moved_eV": 10.33, "element_as": "hcp Zn (space group P6_3/mmc)", "change_of_net_moment_muB": null}, "structure": {"cell": {"a": 5.21, "c": 9.728}, "sites": [["Ca", "2b", 0, 0, 0], ["Mg", "2c", "1/3", "2/3", 0.25], ["Zn", "2d", "2/3", "1/3", 0.25], ["F", "12i", 0.0066, 0.3568, 0.1385]], "relaxed_in": "r²SCAN", "starting_structure": "a calculated one from the Alexandria database"}, "ground_state": {"method": "r²SCAN", "program": "dft", "energy_above_hull_meV_per_atom": 21, "magnetic_order": "none"}, "notes_on_the_results": {"notes": ["Relaxing moves the nearest atoms: 6 F by 0.04 Å inwards on average. One Mg atom moves into the empty site and leaves its own, so the defect is an antisite, 4.9 Å from a vacancy of Mg. The distances that shorten by 0.4 Å or more, to under 3.6 Å, are 3 F–Mg from 4.15 to 1.98 Å, 3 F–Mg from 6.19 to 1.99 Å and 3 Mg–Mg from 5.72 to 3.00 Å.", "It has a moment of 2.00 μB. A state with another net moment lies within 0.01 eV of this one, so its moment is unsure. The crystal's gap in r²SCAN is 6.35 eV, and the vacancy leaves 2.0 empty states about 0.1 eV above the valence band.", "Many real oxides, nitrides and halides trap a hole on one or two anions beside a cation's vacancy, and a functional without exact exchange tends to spread it. So such a vacancy's empty levels may lie much deeper in the gap, and nothing here shows that it is a shallow acceptor.", "A learned potential (PET-OMat) gave DFT its first guess. It also pushed the atoms around this vacancy to look for other minima, and the lowest that it reached in that way led DFT to the same energy as another starting structure. Three further starting structures for DFT had a new bond between two of the vacancy's anions. Those gave no clearly lower form. The potential also relaxed nearby atoms of other elements into the empty site. Only its lowest result was a further starting structure for DFT, with one Mg moved in from 4.9 Å away, though the nearest Mg lies at 3.0 Å. That led to the lowest form. No run began with a new bond between the anions around the site that the Mg left, which might lower the form with the moved Mg. A form with the site still empty could persist behind a barrier, which wasn't calculated. Such a search can miss a still lower form. Also relaxed: the same site from its first guess, 0.81 eV higher (its largest move is F's 0.22 Å)."]}, "run_times": {"this_property": ["The learned potential PET-OMat, relaxations of a supercell with a vacancy (71 atoms, 1 defect position): 56 s on 16 vCPUs (AMD EPYC).", "r²SCAN relaxation in a fixed cell, 10 runs (71 atoms, 6 k-points): from 29 s (6 steps) to 63 s (spin-polarised, 4 steps) on 16 vCPUs, summing to 6.9 min.", "r²SCAN single point, 22 runs (71 atoms, spin-polarised): from 29 s to 2.6 min (both of those: 6 k-points) on 16 vCPUs, summing to 20 min.", "r²SCAN single point, 2 runs (18 atoms): 9 s (24 k-points) and 22 s (108 k-points) on 4 vCPUs (Intel Xeon).", "r²SCAN single point (71 atoms, 6 k-points, spin-polarised): 3.4 min on 16 vCPUs (Intel Xeon).", "r²SCAN relaxation in a fixed cell, 2 runs (6 k-points, 5 steps): 69 s (72 atoms) and 5.0 min (71 atoms) on 4 vCPUs (Intel Xeon).", "r²SCAN relaxation in a fixed cell (71 atoms, 6 k-points, spin-polarised, 5 steps): 2.4 min on 16 vCPUs (Intel Xeon).", "r²SCAN single point, 7 runs (71 atoms, 6 k-points, spin-polarised): 2.7 to 5.9 min each on 4 vCPUs (Intel Xeon), summing to 29 min.", "r²SCAN single point (71 atoms, 3×3×3 k-mesh, spin-polarised): 5.8 min on 16 vCPUs (Intel Xeon).", "Together these used 13 vCPU-hours.", "Its runs, timed or not, include those on the perfect crystal, but not any shared ones behind its element's energy.", "Besides those, the learned potential PET-OMat, relaxations with an atom of another element moved into the empty site: 10 min on 16 vCPUs (AMD EPYC), for 64 vacancies at once."]}}